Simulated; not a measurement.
{"material": "amorphous Ti₀.₇Nb₀.₃O₁.₈₄N₀.₂ on GaN", "family": "amorphous insulators on GaN and silicon carbide", "design": {"channel": "GaN", "host": "Ti", "guest": "Nb", "share": 0.3, "nitrogen": 0.1}, "what": "one periodic stack of amorphous Ti₀.₇Nb₀.₃O₁.₈₄N₀.₂ and GaN(0001), with two interfaces", "formula": "Ga120Nb11Ti26H18N129O75", "method": "Quenched from the melt with the learned potential PET-MAD, and partly relaxed in r²SCAN with the channel's inner planes held. The barriers use this stack's line-up, HSE06 edges for the channel, and dielectric-dependent PBE0 edges for the vibrating glass. The channel is two mirrored halves, whose backs are capped with hydrogen and face each other across a gap.", "check_against_measurements": {"summary": "Barriers for holes were compared with 18 photoemission values from three groups, mostly of simple oxides on GaN. A change of insulator within one group's values was 0.63 eV off, against 1.03 eV for predicting no change, but among the metal oxides alone it was hardly better than predicting no change. Barriers for electrons failed the same check (1.6 eV off, no better than no change), and oxynitrides, the interface's own dipole and the other properties are unchecked.", "properties": {"barrier for holes": {"bar": "missed, with an error in a change of 0.63 eV, where 0.5 was allowed and predicting no change gives 1.03", "least_change_taken_as_resolved": "0.65 eV"}}, "failed": {"barrier for electrons": "an error in a change of 1.63 eV, against a bar of 0.50 and 1.60 for predicting no change"}}, "known_limit": "Against 12 measured cases on GaN and SiC, ten of this method's conduction edges were within about 0.8 eV, as often high as low. MgO's was about 3 eV too low, and that of an oxide of Al and Ti 1.5 eV too high. So a change in the barrier for electrons between insulators was no better than predicting none.", "caveats": ["By our own rule, a cell is partly crystallised if its cations' strongest Bragg peak is over half a perfect crystal's. Glassy ones have 0.15 to 0.4 of it, and some lie between.", "The hybrid's gaps of these glasses can miss those of real films by about 2 eV either way. Silica's is 9.9 eV against a measured 8.9 (Afanas'ev and Stesmans, 2000), and MgO's barriers on GaN are 2.3 eV for holes and 0.1 for electrons, against a measured 1.2 and 2.8 (Supardan and colleagues, 2019)."], "against_photoemission": "This very pair wasn't compared. In the check's TiO₂ on GaN, the insulator's conduction edge over the channel's valence edge is 0.53 eV above one group's measured value, and the barrier for holes is 0.34 eV above one group's measured value. Nitrogen moves the valence edge, and this design may miss by another amount.", "quench_ps": 13.8, "partly_crystallised": false, "strongest_bragg_peak_of_the_cations": 0.286, "barriers_ev": {"electrons": 0.742, "holes": 0.205}, "r2scan_gap_at_one_k_point_ev": 2.012, "largest_force_left_ev_angstrom": 0.109, "structure_from_learned_potential": {"lattice_angstrom": [[9.567, 5.524, 0.0], [-9.567, 5.524, 0.0], [0.0, 0.0, 46.823]], "sites_fractional": [["Ga", 0.0003, 0.4998, 0.5982], ["Ga", 0.1646, 0.8315, 0.5996], ["Ga", 0.9939, 0.9985, 0.5992], ["Ga", 0.1689, 0.3315, 0.6004], ["Ga", 0.3337, 0.6691, 0.5982], ["Ga", 0.3315, 0.1671, 0.5917], ["Ga", 0.5033, 0.5038, 0.5999], ["Ga", 0.667, 0.8353, 0.5984], ["Ga", 0.5005, 0.0002, 0.5983], ["Ga", 0.6636, 0.3327, 0.5981], ["Ga", 0.8353, 0.6672, 0.604], ["Ga", 0.8325, 0.1682, 0.5989], ["N", 0.1669, 0.6673, 0.5848], ["N", 0.3325, 0.9993, 0.586], ["N", 0.1625, 0.1627, 0.5848], ["N", 0.3342, 0.5002, 0.5866], ["N", 0.5007, 0.8355, 0.5844], ["N", 0.4976, 0.3346, 0.5844], ["N", 0.6716, 0.6696, 0.5866], ["N", 0.8311, 0.0024, 0.5847], ["N", 0.6655, 0.167, 0.5849], ["N", 0.8315, 0.5002, 0.5864], ["N", 0.9988, 0.8337, 0.5867], ["N", 0.0027, 0.3327, 0.5863], ["Ga", 0.1669, 0.6667, 0.5435], ["Ga", 0.3331, 0.9979, 0.543], ["Ga", 0.164, 0.1659, 0.5428], ["Ga", 0.3337, 0.5, 0.5443], ["Ga", 0.5006, 0.8335, 0.5433], ["Ga", 0.5014, 0.3353, 0.5426], ["Ga", 0.6686, 0.6675, 0.5446], ["Ga", 0.8326, 0.0002, 0.5435], ["Ga", 0.6669, 0.1666, 0.5435], ["Ga", 0.8334, 0.5013, 0.5444], ["Ga", 0.9989, 0.8327, 0.5447], ["Ga", 0.0004, 0.3332, 0.5441], ["N", 0.0, 0.5, 0.5301], ["N", 0.1667, 0.8333, 0.5301], ["N", 0.0, 0.0, 0.5301], ["N", 0.1667, 0.3333, 0.5301], ["N", 0.3333, 0.6667, 0.5301], ["N", 0.3333, 0.1667, 0.5301], ["N", 0.5, 0.5, 0.5301], ["N", 0.6667, 0.8333, 0.5301], ["N", 0.5, 0.0, 0.5301], ["N", 0.6667, 0.3333, 0.5301], ["N", 0.8333, 0.6667, 0.5301], ["N", 0.8333, 0.1667, 0.5301], ["Ga", 0.0, 0.5, 0.4883], ["Ga", 0.1667, 0.8333, 0.4883], ["Ga", 0.0, 0.0, 0.4883], ["Ga", 0.1667, 0.3333, 0.4883], ["Ga", 0.3333, 0.6667, 0.4883], ["Ga", 0.3333, 0.1667, 0.4883], ["Ga", 0.5, 0.5, 0.4883], ["Ga", 0.6667, 0.8333, 0.4883], ["Ga", 0.5, 0.0, 0.4883], ["Ga", 0.6667, 0.3333, 0.4883], ["Ga", 0.8333, 0.6667, 0.4883], ["Ga", 0.8333, 0.1667, 0.4883], ["N", 0.1667, 0.6667, 0.4746], ["N", 0.3333, 1.0, 0.4746], ["N", 0.1667, 0.1667, 0.4746], ["N", 0.3333, 0.5, 0.4746], ["N", 0.5, 0.8333, 0.4746], ["N", 0.5, 0.3333, 0.4746], ["N", 0.6667, 0.6667, 0.4746], ["N", 0.8333, 1.0, 0.4746], ["N", 0.6667, 0.1667, 0.4746], ["N", 0.8333, 0.5, 0.4746], ["N", 0.0, 0.8333, 0.4746], ["N", 1.0, 0.3333, 0.4746], ["Ga", 0.1667, 0.6667, 0.4328], ["Ga", 0.3333, 1.0, 0.4328], ["Ga", 0.1667, 0.1667, 0.4328], ["Ga", 0.3333, 0.5, 0.4328], ["Ga", 0.5, 0.8333, 0.4328], ["Ga", 0.5, 0.3333, 0.4328], ["Ga", 0.6667, 0.6667, 0.4328], ["Ga", 0.8333, 1.0, 0.4328], ["Ga", 0.6667, 0.1667, 0.4328], ["Ga", 0.8333, 0.5, 0.4328], ["Ga", 0.0, 0.8333, 0.4328], ["Ga", 1.0, 0.3333, 0.4328], ["N", 0.0, 0.5, 0.4192], ["N", 0.1667, 0.8333, 0.4192], ["N", 0.0, 0.0, 0.4192], ["N", 0.1667, 0.3333, 0.4192], ["N", 0.3333, 0.6667, 0.4192], ["N", 0.3333, 0.1667, 0.4192], ["N", 0.5, 0.5, 0.4192], ["N", 0.6667, 0.8333, 0.4192], ["N", 0.5, 0.0, 0.4192], ["N", 0.6667, 0.3333, 0.4192], ["N", 0.8333, 0.6667, 0.4192], ["N", 0.8333, 0.1667, 0.4192], ["Ga", 0.0, 0.5, 0.3774], ["Ga", 0.1667, 0.8333, 0.3774], ["Ga", 0.0, 0.0, 0.3774], ["Ga", 0.1667, 0.3333, 0.3774], ["Ga", 0.3333, 0.6667, 0.3774], ["Ga", 0.3333, 0.1667, 0.3774], ["Ga", 0.5, 0.5, 0.3774], ["Ga", 0.6667, 0.8333, 0.3774], ["Ga", 0.5, 0.0, 0.3774], ["Ga", 0.6667, 0.3333, 0.3774], ["Ga", 0.8333, 0.6667, 0.3774], ["Ga", 0.8333, 0.1667, 0.3774], ["N", 0.1667, 0.6667, 0.3637], ["N", 0.3333, 1.0, 0.3637], ["N", 0.1667, 0.1667, 0.3637], ["N", 0.3333, 0.5, 0.3637], ["N", 0.5, 0.8333, 0.3637], ["N", 0.5, 0.3333, 0.3637], ["N", 0.6667, 0.6667, 0.3637], ["N", 0.8333, 1.0, 0.3637], ["N", 0.6667, 0.1667, 0.3637], ["N", 0.8333, 0.5, 0.3637], ["N", 0.0, 0.8333, 0.3637], ["N", 1.0, 0.3333, 0.3637], ["H", 0.3333, 1.0, 0.3419], ["H", 0.1667, 0.1667, 0.3419], ["H", 0.3333, 0.5, 0.3419], ["H", 0.5, 0.8333, 0.3419], ["H", 0.6667, 0.6667, 0.3419], ["H", 0.6667, 0.1667, 0.3419], ["H", 0.8333, 0.5, 0.3419], ["H", 0.0, 0.8333, 0.3419], ["H", 1.0, 0.3333, 0.3419], ["Ga", 0.9935, 0.4967, 0.0006], ["Ga", 0.1688, 0.8347, 0.9997], ["Ga", 0.9995, 0.0016, 0.0013], ["Ga", 0.158, 0.3291, 0.0004], ["Ga", 0.3252, 0.6621, 0.0018], ["Ga", 0.3322, 0.1714, 0.0009], ["Ga", 0.4969, 0.5036, 0.9994], ["Ga", 0.6624, 0.8319, 0.9995], ["Ga", 0.4983, 0.9973, 0.9993], ["Ga", 0.661, 0.3356, 0.9996], ["Ga", 0.8336, 0.666, 0.001], ["Ga", 0.8296, 0.1658, 0.0002], ["N", 0.1591, 0.664, 0.0141], ["N", 0.3351, 0.0042, 0.0131], ["N", 0.1653, 0.168, 0.015], ["N", 0.3283, 0.4968, 0.0139], ["N", 0.4953, 0.8299, 0.0139], ["N", 0.497, 0.338, 0.0141], ["N", 0.6657, 0.6677, 0.0131], ["N", 0.8293, 0.9984, 0.0133], ["N", 0.662, 0.1669, 0.0126], ["N", 0.8287, 0.4974, 0.0143], ["N", 0.0018, 0.8346, 0.0133], ["N", 0.9935, 0.331, 0.0145], ["Ga", 0.1653, 0.6662, 0.0557], ["Ga", 0.334, 0.0008, 0.0551], ["Ga", 0.167, 0.1673, 0.0559], ["Ga", 0.3329, 0.4991, 0.0555], ["Ga", 0.4998, 0.8331, 0.0555], ["Ga", 0.4998, 0.3343, 0.0555], ["Ga", 0.6663, 0.6666, 0.0552], ["Ga", 0.8328, 0.9999, 0.0553], ["Ga", 0.666, 0.167, 0.0549], ["Ga", 0.8327, 0.4992, 0.0556], ["Ga", 0.0008, 0.8336, 0.0553], ["Ga", 0.9994, 0.3331, 0.0557], ["N", 0.0, 0.5, 0.0691], ["N", 0.1667, 0.8333, 0.0691], ["N", 0.0, 0.0, 0.0691], ["N", 0.1667, 0.3333, 0.0691], ["N", 0.3333, 0.6667, 0.0691], ["N", 0.3333, 0.1667, 0.0691], ["N", 0.5, 0.5, 0.0691], ["N", 0.6667, 0.8333, 0.0691], ["N", 0.5, 0.0, 0.0691], ["N", 0.6667, 0.3333, 0.0691], ["N", 0.8333, 0.6667, 0.0691], ["N", 0.8333, 0.1667, 0.0691], ["Ga", 0.0, 0.5, 0.1109], ["Ga", 0.1667, 0.8333, 0.1109], ["Ga", 0.0, 0.0, 0.1109], ["Ga", 0.1667, 0.3333, 0.1109], ["Ga", 0.3333, 0.6667, 0.1109], ["Ga", 0.3333, 0.1667, 0.1109], ["Ga", 0.5, 0.5, 0.1109], ["Ga", 0.6667, 0.8333, 0.1109], ["Ga", 0.5, 0.0, 0.1109], ["Ga", 0.6667, 0.3333, 0.1109], ["Ga", 0.8333, 0.6667, 0.1109], ["Ga", 0.8333, 0.1667, 0.1109], ["N", 0.1667, 0.6667, 0.1246], ["N", 0.3333, 1.0, 0.1246], ["N", 0.1667, 0.1667, 0.1246], ["N", 0.3333, 0.5, 0.1246], ["N", 0.5, 0.8333, 0.1246], ["N", 0.5, 0.3333, 0.1246], ["N", 0.6667, 0.6667, 0.1246], ["N", 0.8333, 1.0, 0.1246], ["N", 0.6667, 0.1667, 0.1246], ["N", 0.8333, 0.5, 0.1246], ["N", 0.0, 0.8333, 0.1246], ["N", 1.0, 0.3333, 0.1246], ["Ga", 0.1667, 0.6667, 0.1664], ["Ga", 0.3333, 1.0, 0.1664], ["Ga", 0.1667, 0.1667, 0.1664], ["Ga", 0.3333, 0.5, 0.1664], ["Ga", 0.5, 0.8333, 0.1664], ["Ga", 0.5, 0.3333, 0.1664], ["Ga", 0.6667, 0.6667, 0.1664], ["Ga", 0.8333, 1.0, 0.1664], ["Ga", 0.6667, 0.1667, 0.1664], ["Ga", 0.8333, 0.5, 0.1664], ["Ga", 0.0, 0.8333, 0.1664], ["Ga", 1.0, 0.3333, 0.1664], ["N", 0.0, 0.5, 0.1801], ["N", 0.1667, 0.8333, 0.1801], ["N", 0.0, 0.0, 0.1801], ["N", 0.1667, 0.3333, 0.1801], ["N", 0.3333, 0.6667, 0.1801], ["N", 0.3333, 0.1667, 0.1801], ["N", 0.5, 0.5, 0.1801], ["N", 0.6667, 0.8333, 0.1801], ["N", 0.5, 0.0, 0.1801], ["N", 0.6667, 0.3333, 0.1801], ["N", 0.8333, 0.6667, 0.1801], ["N", 0.8333, 0.1667, 0.1801], ["Ga", 0.0, 0.5, 0.2219], ["Ga", 0.1667, 0.8333, 0.2219], ["Ga", 0.0, 0.0, 0.2219], ["Ga", 0.1667, 0.3333, 0.2219], ["Ga", 0.3333, 0.6667, 0.2219], ["Ga", 0.3333, 0.1667, 0.2219], ["Ga", 0.5, 0.5, 0.2219], ["Ga", 0.6667, 0.8333, 0.2219], ["Ga", 0.5, 0.0, 0.2219], ["Ga", 0.6667, 0.3333, 0.2219], ["Ga", 0.8333, 0.6667, 0.2219], ["Ga", 0.8333, 0.1667, 0.2219], ["N", 0.1667, 0.6667, 0.2355], ["N", 0.3333, 1.0, 0.2355], ["N", 0.1667, 0.1667, 0.2355], ["N", 0.3333, 0.5, 0.2355], ["N", 0.5, 0.8333, 0.2355], ["N", 0.5, 0.3333, 0.2355], ["N", 0.6667, 0.6667, 0.2355], ["N", 0.8333, 1.0, 0.2355], ["N", 0.6667, 0.1667, 0.2355], ["N", 0.8333, 0.5, 0.2355], ["N", 0.0, 0.8333, 0.2355], ["N", 1.0, 0.3333, 0.2355], ["H", 0.3333, 1.0, 0.2573], ["H", 0.1667, 0.1667, 0.2573], ["H", 0.3333, 0.5, 0.2573], ["H", 0.5, 0.8333, 0.2573], ["H", 0.6667, 0.6667, 0.2573], ["H", 0.6667, 0.1667, 0.2573], ["H", 0.8333, 0.5, 0.2573], ["H", 0.0, 0.8333, 0.2573], ["H", 1.0, 0.3333, 0.2573], ["Ti", 0.0174, 0.8255, 0.8182], ["Ti", 0.1918, 0.34, 0.8839], ["O", 0.0059, 0.2944, 0.8707], ["N", 0.8648, 0.6609, 0.8042], ["O", 0.5435, 0.4968, 0.6374], ["O", 0.5144, 0.9664, 0.9599], ["O", 0.0341, 0.0335, 0.9631], ["O", 0.9396, 0.6779, 0.7525], ["O", 0.2402, 0.7728, 0.908], ["O", 0.6353, 0.2599, 0.6876], ["O", 0.8012, 0.2307, 0.8356], ["Ti", 0.3395, 0.8076, 0.941], ["O", 0.3083, 0.7504, 0.7416], ["Ti", 0.4643, 0.6737, 0.8763], ["N", 0.0118, 0.4798, 0.7908], ["O", 0.8489, 0.6577, 0.9624], ["Ti", 0.5203, 0.919, 0.8206], ["O", 0.8116, 0.1721, 0.6387], ["O", 0.8017, 0.8472, 0.6858], ["O", 0.3031, 0.646, 0.9622], ["O", 0.3366, 0.2072, 0.9613], ["O", 0.2294, 0.8423, 0.9625], ["Nb", 0.1024, 0.3894, 0.7798], ["O", 0.2014, 0.226, 0.8547], ["O", 0.3903, 0.3009, 0.6767], ["Ti", 0.0441, 0.0827, 0.7714], ["O", 0.5172, 0.0732, 0.8377], ["Nb", 0.8659, 0.5204, 0.7809], ["O", 0.8916, 0.3303, 0.7125], ["N", 0.2292, 0.1501, 0.7913], ["O", 0.6628, 0.2992, 0.8672], ["Ti", 0.8313, 0.6912, 0.6803], ["Ti", 0.8851, 0.0755, 0.8914], ["O", 0.9524, 0.0087, 0.637], ["O", 0.4191, 0.0609, 0.7761], ["Ti", 0.2985, 0.875, 0.7707], ["O", 0.9515, 0.9289, 0.7416], ["O", 0.7582, 0.9206, 0.9137], ["Nb", 0.4943, 0.3475, 0.9344], ["Ti", 0.3315, 0.1487, 0.7577], ["N", 0.9522, 0.9279, 0.7967], ["N", 0.3207, 0.3492, 0.9169], ["O", 0.972, 0.1513, 0.6892], ["O", 0.9892, 0.2149, 0.7539], ["O", 0.9623, 0.7068, 0.9102], ["O", 0.1945, 0.3915, 0.6949], ["Nb", 0.8755, 0.3658, 0.8704], ["O", 0.6297, 0.689, 0.8849], ["O", 0.4842, 0.5232, 0.959], ["O", 0.1572, 0.0734, 0.6845], ["O", 0.4938, 0.2207, 0.9098], ["Ti", 0.1031, 0.962, 0.715], ["O", 0.7402, 0.4298, 0.7463], ["Nb", 0.06, 0.6631, 0.6617], ["O", 0.3269, 0.9973, 0.8769], ["Ti", 0.2043, 0.2537, 0.6734], ["Ti", 0.504, 0.0968, 0.8829], ["O", 0.1556, 0.4653, 0.7421], ["O", 0.4924, 0.8096, 0.8512], ["O", 0.0217, 0.5183, 0.6373], ["Ti", 0.5041, 0.8359, 0.6571], ["O", 0.8083, 0.1698, 0.9088], ["O", 0.0565, 0.1601, 0.9079], ["O", 0.4634, 0.3286, 0.7488], ["Ti", 0.8626, 0.7742, 0.7675], ["O", 0.8186, 0.1636, 0.9599], ["O", 0.4532, 0.748, 0.6916], ["O", 0.5429, 0.9919, 0.9072], ["O", 0.1737, 0.6394, 0.6892], ["N", 0.4517, 0.6869, 0.9176], ["N", 0.8646, 0.6699, 0.6439], ["O", 0.8544, 0.0123, 0.8553], ["O", 0.6947, 0.9872, 0.8053], ["O", 0.1412, 0.4474, 0.9143], ["O", 0.6597, 0.5322, 0.9208], ["O", 0.468, 0.3172, 0.827], ["Ti", 0.6786, 0.0146, 0.9361], ["O", 0.1898, 0.2949, 0.6375], ["Ti", 0.1621, 0.1486, 0.9392], ["O", 0.3668, 0.7059, 0.6364], ["O", 0.1599, 0.8374, 0.7959], ["Nb", 0.3006, 0.6276, 0.7153], ["Nb", 0.2895, 0.2893, 0.8195], ["O", 0.6654, 0.0154, 0.6794], ["Ti", 0.6562, 0.1553, 0.6578], ["N", 0.6546, 0.5213, 0.697], ["Nb", 0.5632, 0.5096, 0.7333], ["Ti", 0.7741, 0.4026, 0.7098], ["Ti", 0.2837, 0.4742, 0.9403], ["Nb", 0.6229, 0.703, 0.9264], ["O", 0.8781, 0.4223, 0.9112], ["O", 0.0585, 0.8553, 0.8578], ["O", 0.3251, 0.5, 0.866], ["Ti", 0.9702, 0.341, 0.9377], ["O", 0.6637, 0.8377, 0.9595], ["O", 0.8955, 0.547, 0.6884], ["O", 0.6762, 0.6573, 0.7577], ["O", 0.7112, 0.3614, 0.8002], ["O", 0.6611, 0.8545, 0.6382], ["O", 0.1689, 0.8177, 0.6387], ["O", 0.0242, 0.2081, 0.8041], ["Nb", 0.8345, 0.0038, 0.6658], ["Ti", 0.0284, 0.2954, 0.717], ["O", 0.4265, 0.5539, 0.7278], ["O", 0.0228, 0.7997, 0.6927], ["Ti", 0.846, 0.5626, 0.9315], ["O", 0.273, 0.4377, 0.8007], ["N", 0.1331, 0.3279, 0.9602], ["Ti", 0.853, 0.1081, 0.824], ["O", 0.5039, 0.0015, 0.6391], ["O", 0.9591, 0.5268, 0.8544], ["O", 0.6256, 0.2952, 0.6365], ["O", 0.6286, 0.35, 0.9612], ["O", 0.2443, 0.9625, 0.7372], ["Nb", 0.1372, 0.8602, 0.8936], ["O", 0.3961, 0.8186, 0.7945], ["Ti", 0.5634, 0.3934, 0.6641], ["O", 0.1772, 0.1455, 0.7391], ["O", 0.9608, 0.4679, 0.9609], ["O", 0.1611, 0.0023, 0.9172], ["Ti", 0.6069, 0.2648, 0.8293]]}, "structure_after_r2scan": {"lattice_angstrom": [[9.567, 5.524, 0.0], [-9.567, 5.524, 0.0], [0.0, 0.0, 46.823]], "sites_fractional": [["Ga", 0.0028, 0.501, 0.5992], ["Ga", 0.1658, 0.8308, 0.6002], ["Ga", 0.9956, 0.9986, 0.5991], ["Ga", 0.1717, 0.3314, 0.6009], ["Ga", 0.3355, 0.6695, 0.5986], ["Ga", 0.3326, 0.1677, 0.5927], ["Ga", 0.5042, 0.5032, 0.6], ["Ga", 0.6688, 0.8353, 0.5983], ["Ga", 0.502, 0.0001, 0.5989], ["Ga", 0.6657, 0.3322, 0.5983], ["Ga", 0.8358, 0.6666, 0.6036], ["Ga", 0.8347, 0.1681, 0.599], ["N", 0.1688, 0.6678, 0.5849], ["N", 0.334, 0.9996, 0.5863], ["N", 0.164, 0.163, 0.5847], ["N", 0.3357, 0.5004, 0.5865], ["N", 0.5025, 0.8361, 0.5845], ["N", 0.4995, 0.3342, 0.5846], ["N", 0.6718, 0.6692, 0.5863], ["N", 0.8327, 0.0024, 0.5845], ["N", 0.6672, 0.1664, 0.5849], ["N", 0.8338, 0.4997, 0.5864], ["N", 0.0006, 0.8336, 0.5867], ["N", 0.0053, 0.3334, 0.5867], ["Ga", 0.167, 0.6667, 0.5438], ["Ga", 0.3332, 0.9981, 0.5435], ["Ga", 0.1644, 0.1661, 0.5431], ["Ga", 0.3337, 0.5001, 0.5445], ["Ga", 0.5007, 0.8336, 0.5435], ["Ga", 0.5014, 0.3351, 0.543], ["Ga", 0.6685, 0.6674, 0.5446], ["Ga", 0.8328, 0.0003, 0.5435], ["Ga", 0.667, 0.1665, 0.5437], ["Ga", 0.8339, 0.5012, 0.5446], ["Ga", 0.9993, 0.8326, 0.5448], ["Ga", 0.0009, 0.3335, 0.5445], ["N", 0.0, 0.5, 0.5301], ["N", 0.1667, 0.8333, 0.5301], ["N", 0.0, 0.0, 0.5301], ["N", 0.1667, 0.3333, 0.5301], ["N", 0.3333, 0.6667, 0.5301], ["N", 0.3333, 0.1667, 0.5301], ["N", 0.5, 0.5, 0.5301], ["N", 0.6667, 0.8333, 0.5301], ["N", 0.5, 0.0, 0.5301], ["N", 0.6667, 0.3333, 0.5301], ["N", 0.8333, 0.6667, 0.5301], ["N", 0.8333, 0.1667, 0.5301], ["Ga", 0.0, 0.5, 0.4883], ["Ga", 0.1667, 0.8333, 0.4883], ["Ga", 0.0, 0.0, 0.4883], ["Ga", 0.1667, 0.3333, 0.4883], ["Ga", 0.3333, 0.6667, 0.4883], ["Ga", 0.3333, 0.1667, 0.4883], ["Ga", 0.5, 0.5, 0.4883], ["Ga", 0.6667, 0.8333, 0.4883], ["Ga", 0.5, 0.0, 0.4883], ["Ga", 0.6667, 0.3333, 0.4883], ["Ga", 0.8333, 0.6667, 0.4883], ["Ga", 0.8333, 0.1667, 0.4883], ["N", 0.1667, 0.6667, 0.4746], ["N", 0.3333, 1.0, 0.4746], ["N", 0.1667, 0.1667, 0.4746], ["N", 0.3333, 0.5, 0.4746], ["N", 0.5, 0.8333, 0.4746], ["N", 0.5, 0.3333, 0.4746], ["N", 0.6667, 0.6667, 0.4746], ["N", 0.8333, 1.0, 0.4746], ["N", 0.6667, 0.1667, 0.4746], ["N", 0.8333, 0.5, 0.4746], ["N", 0.0, 0.8333, 0.4746], ["N", 1.0, 0.3333, 0.4746], ["Ga", 0.1667, 0.6667, 0.4328], ["Ga", 0.3333, 1.0, 0.4328], ["Ga", 0.1667, 0.1667, 0.4328], ["Ga", 0.3333, 0.5, 0.4328], ["Ga", 0.5, 0.8333, 0.4328], ["Ga", 0.5, 0.3333, 0.4328], ["Ga", 0.6667, 0.6667, 0.4328], ["Ga", 0.8333, 1.0, 0.4328], ["Ga", 0.6667, 0.1667, 0.4328], ["Ga", 0.8333, 0.5, 0.4328], ["Ga", 0.0, 0.8333, 0.4328], ["Ga", 1.0, 0.3333, 0.4328], ["N", 0.0, 0.5, 0.4192], ["N", 0.1667, 0.8333, 0.4192], ["N", 0.0, 0.0, 0.4192], ["N", 0.1667, 0.3333, 0.4192], ["N", 0.3333, 0.6667, 0.4192], ["N", 0.3333, 0.1667, 0.4192], ["N", 0.5, 0.5, 0.4192], ["N", 0.6667, 0.8333, 0.4192], ["N", 0.5, 0.0, 0.4192], ["N", 0.6667, 0.3333, 0.4192], ["N", 0.8333, 0.6667, 0.4192], ["N", 0.8333, 0.1667, 0.4192], ["Ga", 0.0, 0.5, 0.3774], ["Ga", 0.1667, 0.8333, 0.3774], ["Ga", 0.0, 0.0, 0.3774], ["Ga", 0.1667, 0.3333, 0.3774], ["Ga", 0.3333, 0.6667, 0.3774], ["Ga", 0.3333, 0.1667, 0.3774], ["Ga", 0.5, 0.5, 0.3774], ["Ga", 0.6667, 0.8333, 0.3774], ["Ga", 0.5, 0.0, 0.3774], ["Ga", 0.6667, 0.3333, 0.3774], ["Ga", 0.8333, 0.6667, 0.3774], ["Ga", 0.8333, 0.1667, 0.3774], ["N", 0.1667, 0.6667, 0.3637], ["N", 0.3333, 1.0, 0.3637], ["N", 0.1667, 0.1667, 0.3637], ["N", 0.3333, 0.5, 0.3637], ["N", 0.5, 0.8333, 0.3637], ["N", 0.5, 0.3333, 0.3637], ["N", 0.6667, 0.6667, 0.3637], ["N", 0.8333, 1.0, 0.3637], ["N", 0.6667, 0.1667, 0.3637], ["N", 0.8333, 0.5, 0.3637], ["N", 0.0, 0.8333, 0.3637], ["N", 1.0, 0.3333, 0.3637], ["H", 0.3333, 1.0, 0.3419], ["H", 0.1667, 0.1667, 0.3419], ["H", 0.3333, 0.5, 0.3419], ["H", 0.5, 0.8333, 0.3419], ["H", 0.6667, 0.6667, 0.3419], ["H", 0.6667, 0.1667, 0.3419], ["H", 0.8333, 0.5, 0.3419], ["H", 0.0, 0.8333, 0.3419], ["H", 1.0, 0.3333, 0.3419], ["Ga", 0.9947, 0.4975, 0.0004], ["Ga", 0.1709, 0.8336, 0.9996], ["Ga", 0.0026, 0.0023, 0.0003], ["Ga", 0.16, 0.3301, 0.0003], ["Ga", 0.3274, 0.6609, 0.0018], ["Ga", 0.3346, 0.1713, 0.0008], ["Ga", 0.4992, 0.5033, 0.9991], ["Ga", 0.6651, 0.832, 0.9993], ["Ga", 0.5004, 0.9965, 0.9985], ["Ga", 0.6629, 0.3349, 1.0], ["Ga", 0.8353, 0.6666, 0.0005], ["Ga", 0.831, 0.1658, 0.0008], ["N", 0.1615, 0.6633, 0.0141], ["N", 0.3373, 0.0037, 0.0128], ["N", 0.1673, 0.1683, 0.0146], ["N", 0.3307, 0.4964, 0.014], ["N", 0.4974, 0.8297, 0.0136], ["N", 0.4991, 0.338, 0.0142], ["N", 0.6674, 0.6677, 0.0131], ["N", 0.8325, 0.9987, 0.0132], ["N", 0.6628, 0.1658, 0.0128], ["N", 0.8302, 0.4981, 0.0143], ["N", 0.0041, 0.835, 0.013], ["N", 0.9951, 0.3321, 0.0145], ["Ga", 0.1655, 0.6661, 0.0556], ["Ga", 0.3344, 0.0008, 0.0549], ["Ga", 0.167, 0.1673, 0.0557], ["Ga", 0.3332, 0.499, 0.0554], ["Ga", 0.5, 0.8332, 0.0553], ["Ga", 0.4999, 0.3344, 0.0554], ["Ga", 0.6665, 0.6666, 0.055], ["Ga", 0.8333, 0.9997, 0.0552], ["Ga", 0.6657, 0.1666, 0.055], ["Ga", 0.8329, 0.4995, 0.0555], ["Ga", 0.001, 0.8338, 0.055], ["Ga", 0.9996, 0.3334, 0.0557], ["N", 0.0, 0.5, 0.0691], ["N", 0.1667, 0.8333, 0.0691], ["N", 0.0, 0.0, 0.0691], ["N", 0.1667, 0.3333, 0.0691], ["N", 0.3333, 0.6667, 0.0691], ["N", 0.3333, 0.1667, 0.0691], ["N", 0.5, 0.5, 0.0691], ["N", 0.6667, 0.8333, 0.0691], ["N", 0.5, 0.0, 0.0691], ["N", 0.6667, 0.3333, 0.0691], ["N", 0.8333, 0.6667, 0.0691], ["N", 0.8333, 0.1667, 0.0691], ["Ga", 0.0, 0.5, 0.1109], ["Ga", 0.1667, 0.8333, 0.1109], ["Ga", 0.0, 0.0, 0.1109], ["Ga", 0.1667, 0.3333, 0.1109], ["Ga", 0.3333, 0.6667, 0.1109], ["Ga", 0.3333, 0.1667, 0.1109], ["Ga", 0.5, 0.5, 0.1109], ["Ga", 0.6667, 0.8333, 0.1109], ["Ga", 0.5, 0.0, 0.1109], ["Ga", 0.6667, 0.3333, 0.1109], ["Ga", 0.8333, 0.6667, 0.1109], ["Ga", 0.8333, 0.1667, 0.1109], ["N", 0.1667, 0.6667, 0.1246], ["N", 0.3333, 1.0, 0.1246], ["N", 0.1667, 0.1667, 0.1246], ["N", 0.3333, 0.5, 0.1246], ["N", 0.5, 0.8333, 0.1246], ["N", 0.5, 0.3333, 0.1246], ["N", 0.6667, 0.6667, 0.1246], ["N", 0.8333, 1.0, 0.1246], ["N", 0.6667, 0.1667, 0.1246], ["N", 0.8333, 0.5, 0.1246], ["N", 0.0, 0.8333, 0.1246], ["N", 1.0, 0.3333, 0.1246], ["Ga", 0.1667, 0.6667, 0.1664], ["Ga", 0.3333, 1.0, 0.1664], ["Ga", 0.1667, 0.1667, 0.1664], ["Ga", 0.3333, 0.5, 0.1664], ["Ga", 0.5, 0.8333, 0.1664], ["Ga", 0.5, 0.3333, 0.1664], ["Ga", 0.6667, 0.6667, 0.1664], ["Ga", 0.8333, 1.0, 0.1664], ["Ga", 0.6667, 0.1667, 0.1664], ["Ga", 0.8333, 0.5, 0.1664], ["Ga", 0.0, 0.8333, 0.1664], ["Ga", 1.0, 0.3333, 0.1664], ["N", 0.0, 0.5, 0.1801], ["N", 0.1667, 0.8333, 0.1801], ["N", 0.0, 0.0, 0.1801], ["N", 0.1667, 0.3333, 0.1801], ["N", 0.3333, 0.6667, 0.1801], ["N", 0.3333, 0.1667, 0.1801], ["N", 0.5, 0.5, 0.1801], ["N", 0.6667, 0.8333, 0.1801], ["N", 0.5, 0.0, 0.1801], ["N", 0.6667, 0.3333, 0.1801], ["N", 0.8333, 0.6667, 0.1801], ["N", 0.8333, 0.1667, 0.1801], ["Ga", 0.0, 0.5, 0.2219], ["Ga", 0.1667, 0.8333, 0.2219], ["Ga", 0.0, 0.0, 0.2219], ["Ga", 0.1667, 0.3333, 0.2219], ["Ga", 0.3333, 0.6667, 0.2219], ["Ga", 0.3333, 0.1667, 0.2219], ["Ga", 0.5, 0.5, 0.2219], ["Ga", 0.6667, 0.8333, 0.2219], ["Ga", 0.5, 0.0, 0.2219], ["Ga", 0.6667, 0.3333, 0.2219], ["Ga", 0.8333, 0.6667, 0.2219], ["Ga", 0.8333, 0.1667, 0.2219], ["N", 0.1667, 0.6667, 0.2355], ["N", 0.3333, 1.0, 0.2355], ["N", 0.1667, 0.1667, 0.2355], ["N", 0.3333, 0.5, 0.2355], ["N", 0.5, 0.8333, 0.2355], ["N", 0.5, 0.3333, 0.2355], ["N", 0.6667, 0.6667, 0.2355], ["N", 0.8333, 1.0, 0.2355], ["N", 0.6667, 0.1667, 0.2355], ["N", 0.8333, 0.5, 0.2355], ["N", 0.0, 0.8333, 0.2355], ["N", 1.0, 0.3333, 0.2355], ["H", 0.3333, 1.0, 0.2573], ["H", 0.1667, 0.1667, 0.2573], ["H", 0.3333, 0.5, 0.2573], ["H", 0.5, 0.8333, 0.2573], ["H", 0.6667, 0.6667, 0.2573], ["H", 0.6667, 0.1667, 0.2573], ["H", 0.8333, 0.5, 0.2573], ["H", 0.0, 0.8333, 0.2573], ["H", 1.0, 0.3333, 0.2573], ["Ti", 0.0431, 0.8147, 0.8177], ["Ti", 0.2051, 0.3293, 0.8826], ["O", 0.0162, 0.275, 0.8681], ["N", 0.8912, 0.6482, 0.8039], ["O", 0.5436, 0.4947, 0.6372], ["O", 0.5182, 0.9628, 0.9591], ["O", 0.041, 0.0311, 0.9621], ["O", 0.9635, 0.6681, 0.7512], ["O", 0.2568, 0.7647, 0.9077], ["O", 0.6527, 0.2611, 0.688], ["O", 0.8147, 0.2347, 0.8361], ["Ti", 0.3458, 0.8017, 0.9424], ["O", 0.3348, 0.7441, 0.741], ["Ti", 0.4774, 0.6708, 0.8765], ["N", 0.0306, 0.4686, 0.791], ["O", 0.8485, 0.6608, 0.962], ["Ti", 0.5439, 0.92, 0.8208], ["O", 0.8172, 0.1714, 0.6387], ["O", 0.8198, 0.8531, 0.6856], ["O", 0.3097, 0.6399, 0.9623], ["O", 0.3432, 0.2034, 0.9613], ["O", 0.231, 0.8337, 0.9627], ["Nb", 0.1263, 0.383, 0.7804], ["O", 0.229, 0.2238, 0.8543], ["O", 0.4064, 0.2991, 0.677], ["Ti", 0.0665, 0.0764, 0.7716], ["O", 0.5339, 0.0728, 0.8374], ["Nb", 0.8858, 0.5098, 0.7799], ["O", 0.912, 0.339, 0.7162], ["N", 0.2524, 0.1472, 0.7908], ["O", 0.6827, 0.3004, 0.8675], ["Ti", 0.8447, 0.6928, 0.6797], ["Ti", 0.9019, 0.0693, 0.8911], ["O", 0.962, 0.014, 0.6368], ["O", 0.4436, 0.0561, 0.7742], ["Ti", 0.325, 0.8703, 0.7695], ["O", 0.9721, 0.9223, 0.7411], ["O", 0.7685, 0.9184, 0.9139], ["Nb", 0.5041, 0.3478, 0.9346], ["Ti", 0.3523, 0.1424, 0.757], ["N", 0.9827, 0.9182, 0.796], ["N", 0.327, 0.3441, 0.9171], ["O", 0.9838, 0.1578, 0.6889], ["O", 0.0122, 0.2103, 0.7537], ["O", 0.9779, 0.7007, 0.9111], ["O", 0.2154, 0.3929, 0.6955], ["Nb", 0.8934, 0.3599, 0.8724], ["O", 0.6421, 0.6859, 0.8852], ["O", 0.4901, 0.5185, 0.9588], ["O", 0.1678, 0.0737, 0.684], ["O", 0.5024, 0.2217, 0.9093], ["Ti", 0.123, 0.96, 0.7146], ["O", 0.7474, 0.434, 0.7451], ["Nb", 0.0821, 0.6652, 0.6639], ["O", 0.3421, 0.9902, 0.8773], ["Ti", 0.2228, 0.2556, 0.6734], ["Ti", 0.5191, 0.1025, 0.8825], ["O", 0.1763, 0.4615, 0.7427], ["O", 0.5088, 0.8106, 0.8518], ["O", 0.0306, 0.5213, 0.6377], ["Ti", 0.514, 0.8328, 0.6572], ["O", 0.8409, 0.1756, 0.9101], ["O", 0.0759, 0.1433, 0.9049], ["O", 0.4772, 0.3225, 0.7485], ["Ti", 0.8912, 0.7672, 0.7666], ["O", 0.822, 0.1647, 0.9609], ["O", 0.475, 0.737, 0.6906], ["O", 0.5744, 0.0081, 0.9059], ["O", 0.1986, 0.6394, 0.6889], ["N", 0.4622, 0.6843, 0.9176], ["N", 0.8577, 0.667, 0.6433], ["O", 0.8646, 0.0028, 0.8553], ["O", 0.722, 0.9949, 0.8067], ["O", 0.1399, 0.4342, 0.9131], ["O", 0.6674, 0.5277, 0.9208], ["O", 0.4983, 0.3176, 0.8259], ["Ti", 0.6921, 0.0147, 0.9359], ["O", 0.2067, 0.2971, 0.6373], ["Ti", 0.1746, 0.1346, 0.9377], ["O", 0.3748, 0.705, 0.6365], ["O", 0.1861, 0.8301, 0.7951], ["Nb", 0.326, 0.6181, 0.7153], ["Nb", 0.3196, 0.2868, 0.8191], ["O", 0.6739, 0.0137, 0.6795], ["Ti", 0.6629, 0.1529, 0.6582], ["N", 0.6695, 0.5232, 0.6968], ["Nb", 0.5901, 0.5064, 0.7344], ["Ti", 0.7915, 0.4039, 0.7095], ["Ti", 0.2826, 0.4672, 0.939], ["Nb", 0.6327, 0.7004, 0.9266], ["O", 0.8799, 0.4162, 0.9121], ["O", 0.0758, 0.8418, 0.8577], ["O", 0.3365, 0.4963, 0.8667], ["Ti", 0.9743, 0.3372, 0.939], ["O", 0.6723, 0.8396, 0.9595], ["O", 0.9097, 0.546, 0.6869], ["O", 0.7027, 0.6569, 0.7585], ["O", 0.7305, 0.3476, 0.7972], ["O", 0.6703, 0.855, 0.6379], ["O", 0.1776, 0.8167, 0.6388], ["O", 0.0413, 0.1982, 0.804], ["Nb", 0.8467, 0.0076, 0.6662], ["Ti", 0.0468, 0.2973, 0.718], ["O", 0.4511, 0.5518, 0.7292], ["O", 0.0413, 0.7982, 0.6912], ["Ti", 0.8572, 0.5598, 0.9327], ["O", 0.2972, 0.4321, 0.8016], ["N", 0.1323, 0.3301, 0.9603], ["Ti", 0.877, 0.1164, 0.8259], ["O", 0.5102, 0.9998, 0.6393], ["O", 0.9853, 0.5214, 0.8572], ["O", 0.6325, 0.295, 0.6366], ["O", 0.6351, 0.3462, 0.9615], ["O", 0.2637, 0.9555, 0.7359], ["Nb", 0.1536, 0.8497, 0.8936], ["O", 0.4264, 0.8196, 0.794], ["Ti", 0.5777, 0.3996, 0.6634], ["O", 0.1958, 0.1382, 0.7387], ["O", 0.9633, 0.4739, 0.9607], ["O", 0.18, 0.9906, 0.9185], ["Ti", 0.6378, 0.2629, 0.8288]]}, "definitions": "The barrier for holes is the channel's valence edge less the insulator's, and that for electrons is the insulator's conduction edge less the channel's. By our own rule, the glass's valence edge passes over one filled level for every 20 anions, which in oxides usually puts it 0.2 to 0.7 eV under the highest, and with nitrogen can put it further. Its conduction edge passes over up to as many empty levels that are spread over fewer than ten atoms.", "run_times": ["r²SCAN and HSE06 on the channel's crystal (4 atoms): 11 s on 16 vCPUs (Intel Xeon).", "melt, quench and vibrations of the glass with PET-MAD, 6 runs (101 atoms): 1,855 to 2,249 s each on 4 vCPUs (AMD EPYC).", "r²SCAN relaxation of the glass in the DFT code, 6 runs (101 atoms): 320 to 1,122 s each on 16 vCPUs (Intel Xeon).", "levels of the glass in the DFT code, once with HSE06 and twice with dielectric-dependent PBE0, 6 runs (101 atoms): 328 to 439 s each on 16 vCPUs (Intel Xeon).", "melt and quench of the insulator on the channel with PET-MAD, 10 runs (289 atoms): 892 to 1,860 s each on 16 vCPUs (AMD EPYC, Intel Xeon).", "r²SCAN relaxation of the stack in the DFT code, 10 runs (379 atoms): 463 to 1,381 s each on 16 vCPUs (Intel Xeon)."]}